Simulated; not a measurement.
{"formula": "Cs3MnI5", "space_group": "I4/mcm", "property": "magnetic ground state among collinear orders", "method": {"name": "r²SCAN+U+rVV10 (U = 1.7 eV on Mn)", "program": "dft", "known_error": "On oxides and halides with a U in our tests, it told rightly whether a magnet has a net moment or is an antiferromagnet in 158 of 184, missed measured ordered moments by 0.3 μB on average, and gave an order to 10 of 11 that really have none. Its competing phases and elements may have used one too. Put on one zero, their energies agreed within 0.13 meV per atom in nine of ten, but about one magnetic run in fifty ended in another state."}, "notes": ["The moments are spins alone, and a site's is that within a sphere whose radius is about 0.4 of its atom's shortest bond.", "The values with spin–orbit coupling rest on a further run, with no atom moved and the spins started along c. All the others leave it out.", "In our tests on five chlorides and bromides, the gap in r²SCAN with a U was up to 1.5 eV too narrow.", "With spin–orbit coupling a gap in r²SCAN+U+rVV10 is usually too narrow, so it needn't be nearer the real one than the gap without."], "caution": "Some of these results are doubtful; see the notes after them.", "values": {"magnetic_order": "ferromagnetic", "kind_of_order_is_decided_in_this_method": false, "net_moment_μB_per_formula_unit": 5.0, "magnetisation_T": 0.14, "site_moments_μB": {"Mn": 4.5}, "with_spin_orbit": {"sizes_of_spin_moments_μB": {"Mn": 4.49}, "net_spin_moment_μB_per_formula_unit": 5.0}, "without_it_on_the_same_k_points": {"sizes_of_spin_moments_μB": {"Mn": 4.5}, "net_spin_moment_μB_per_formula_unit": 5.0}, "list_of_orders": [{"order": "spins opposed in none of the Mn–Mn pairs at 7.09 Å and all at 8.28 Å", "energy_meV_per_magnetic_atom": -0.2}, {"order": "spins opposed in half of the Mn–Mn pairs at 7.09 Å and all at 8.28 Å", "energy_meV_per_magnetic_atom": -0.1}, {"order": "spins opposed in all of the Mn–Mn pairs at 7.09 Å and all at 8.28 Å", "energy_meV_per_magnetic_atom": -0.1}, {"order": "spins opposed in half of the Mn–Mn pairs at 7.09 Å and half at 8.28 Å", "energy_meV_per_magnetic_atom": 0.0}, {"order": "parallel spins", "energy_meV_per_magnetic_atom": 0}]}, "structure": {"cell": {"a": 10.031, "c": 16.565}, "sites": [["Cs", "4a", 0, 0, 0.25], ["Cs", "8h", 0.1512, 0.6512, 0], ["Mn", "4b", 0, 0.5, 0.25], ["I", "4c", 0, 0, 0], ["I", "16l", 0.1524, 0.6524, 0.3478]], "relaxed_in": "r²SCAN+U+rVV10 (U = 1.7 eV on Mn)", "starting_structure": "a calculated one from the Materials Project"}, "ground_state": {"method": "r²SCAN+U+rVV10", "program": "dft", "energy_above_hull_meV_per_atom": 0}, "notes_on_the_results": {"notes": ["By their coarse meshes of k-points, the list's energies can be several meV off.", "The magnetic order is undecided, since the lowest states are too close to rank with confidence. One of them has opposed spins and no net moment, and the values are for another. The spins lie 7.1 Å or more apart and hardly couple, so they would be paramagnetic at all but the lowest temperatures.", "No state is clearly lower than this one, of those found from seven collinear starts. The list's distances and energies, per Mn, are from rougher runs with fewer k-points, on the structure relaxed from parallel spins. With the two compared states relaxed and with the full k-points, the lowest of them lies 0.1 meV per Mn below this state, which is too little to count. The gap depends on the order: in r²SCAN+U+rVV10 and on the same k-points, another state, with opposed spins and no net moment, has a gap that is 0.14 eV wider. The list leaves out further states, from +0.1 up."]}}